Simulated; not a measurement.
{"material": "amorphous Si₀.₈Al₀.₂O₀.₇₆N₀.₇₆ on 4H-SiC", "family": "amorphous insulators on GaN and silicon carbide", "design": {"channel": "4H-SiC", "host": "Si", "guest": "Al", "share": 0.2, "nitrogen": 0.5}, "what": "one periodic stack of amorphous Si₀.₈Al₀.₂O₀.₇₆N₀.₇₆ and 4H-SiC(0001), with two interfaces", "formula": "Al10C120H24N42O42Si159", "method": "Quenched from the melt with the learned potential PET-MAD, and partly relaxed in r²SCAN with the channel's inner planes held. The barriers use this stack's line-up, HSE06 edges for the channel, and dielectric-dependent PBE0 edges for the vibrating glass. The channel is two mirrored halves, whose backs are capped with hydrogen and face each other across a gap.", "check_against_measurements": {"summary": "Barriers for holes were compared with 18 photoemission values from three groups, mostly of simple oxides on GaN. A change of insulator within one group's values was 0.63 eV off, against 1.03 eV for predicting no change, but among the metal oxides alone it was hardly better than predicting no change. Barriers for electrons failed the same check (1.6 eV off, no better than no change), and oxynitrides, the interface's own dipole and the other properties are unchecked.", "properties": {"barrier for holes": {"bar": "missed, with an error in a change of 0.63 eV, where 0.5 was allowed and predicting no change gives 1.03", "least_change_taken_as_resolved": "0.65 eV"}}, "failed": {"barrier for electrons": "an error in a change of 1.63 eV, against a bar of 0.50 and 1.60 for predicting no change"}}, "known_limit": "Against 12 measured cases on GaN and SiC, ten of this method's conduction edges were within about 0.8 eV, as often high as low. MgO's was about 3 eV too low, and that of an oxide of Al and Ti 1.5 eV too high. So a change in the barrier for electrons between insulators was no better than predicting none.", "caveats": ["By our own rule, a cell is partly crystallised if its cations' strongest Bragg peak is over half a perfect crystal's. Glassy ones have 0.15 to 0.4 of it, and some lie between.", "The hybrid's gaps of these glasses can miss those of real films by about 2 eV either way. Silica's is 9.9 eV against a measured 8.9 (Afanas'ev and Stesmans, 2000), and MgO's barriers on GaN are 2.3 eV for holes and 0.1 for electrons, against a measured 1.2 and 2.8 (Supardan and colleagues, 2019)."], "against_photoemission": "This very pair wasn't compared. In the check's SiO₂ on 4H-SiC, the insulator's conduction edge over the channel's valence edge is 0.13 eV above one group's measured value, and the barrier for holes is 0.88 eV above one group's measured value. Nitrogen moves the valence edge, and this design may miss by another amount.", "quench_ps": 14.1, "partly_crystallised": false, "strongest_bragg_peak_of_the_cations": 0.228, "barriers_ev": {"electrons": 2.025, "holes": 0.952}, "r2scan_gap_at_one_k_point_ev": 2.587, "largest_force_left_ev_angstrom": 0.862, "structure_from_learned_potential": {"lattice_angstrom": [[9.228, 5.328, 0.0], [-9.228, 5.328, 0.0], [0.0, 0.0, 46.551]], "sites_fractional": [["Si", 0.9967, 0.5126, 0.59], ["Si", 0.1699, 0.842, 0.5892], ["Si", 0.0095, 0.0044, 0.5895], ["Si", 0.1675, 0.343, 0.5818], ["Si", 0.3328, 0.6773, 0.5906], ["Si", 0.3402, 0.1849, 0.5879], ["Si", 0.5051, 0.5074, 0.5874], ["Si", 0.6601, 0.8391, 0.5887], ["Si", 0.5011, 0.0072, 0.589], ["Si", 0.673, 0.3431, 0.59], ["Si", 0.8317, 0.6782, 0.5898], ["Si", 0.8419, 0.1707, 0.5895], ["C", 0.167, 0.6731, 0.5761], ["C", 0.3354, 0.0107, 0.5761], ["C", 0.1673, 0.1747, 0.5744], ["C", 0.3357, 0.5092, 0.5762], ["C", 0.4965, 0.8397, 0.5746], ["C", 0.5083, 0.3422, 0.5739], ["C", 0.6664, 0.6761, 0.5741], ["C", 0.8373, 0.0022, 0.5768], ["C", 0.6729, 0.173, 0.5771], ["C", 0.8337, 0.5093, 0.5756], ["C", 0.0034, 0.8384, 0.5754], ["C", 0.0002, 0.3433, 0.5755], ["Si", 0.1666, 0.6681, 0.5351], ["Si", 0.3338, 0.0017, 0.535], ["Si", 0.1664, 0.1673, 0.5336], ["Si", 0.3343, 0.5024, 0.5342], ["Si", 0.4989, 0.8339, 0.5345], ["Si", 0.5025, 0.3349, 0.5342], ["Si", 0.6671, 0.6683, 0.5344], ["Si", 0.8337, 0.9994, 0.5352], ["Si", 0.6676, 0.1676, 0.5354], ["Si", 0.8331, 0.5019, 0.535], ["Si", 0.0001, 0.8337, 0.5348], ["Si", 0.9992, 0.3349, 0.5341], ["C", 0.1667, 0.5, 0.5212], ["C", 0.3333, 0.8333, 0.5212], ["C", 0.1667, 1.0, 0.5212], ["C", 0.3333, 0.3333, 0.5212], ["C", 0.5, 0.6667, 0.5212], ["C", 0.5, 0.1667, 0.5212], ["C", 0.6667, 0.5, 0.5212], ["C", 0.8333, 0.8333, 0.5212], ["C", 0.6667, 1.0, 0.5212], ["C", 0.8333, 0.3333, 0.5212], ["C", 0.0, 0.6667, 0.5212], ["C", 0.0, 0.1667, 0.5212], ["Si", 0.1667, 0.5, 0.4805], ["Si", 0.3333, 0.8333, 0.4805], ["Si", 0.1667, 1.0, 0.4805], ["Si", 0.3333, 0.3333, 0.4805], ["Si", 0.5, 0.6667, 0.4805], ["Si", 0.5, 0.1667, 0.4805], ["Si", 0.6667, 0.5, 0.4805], ["Si", 0.8333, 0.8333, 0.4805], ["Si", 0.6667, 1.0, 0.4805], ["Si", 0.8333, 0.3333, 0.4805], ["Si", 0.0, 0.6667, 0.4805], ["Si", 0.0, 0.1667, 0.4805], ["C", 0.1667, 0.6667, 0.467], ["C", 0.3333, 0.0, 0.467], ["C", 0.1667, 0.1667, 0.467], ["C", 0.3333, 0.5, 0.467], ["C", 0.5, 0.8333, 0.467], ["C", 0.5, 0.3333, 0.467], ["C", 0.6667, 0.6667, 0.467], ["C", 0.8333, 0.0, 0.467], ["C", 0.6667, 0.1667, 0.467], ["C", 0.8333, 0.5, 0.467], ["C", 0.0, 0.8333, 0.467], ["C", 0.0, 0.3333, 0.467], ["Si", 0.1667, 0.6667, 0.4264], ["Si", 0.3333, 0.0, 0.4264], ["Si", 0.1667, 0.1667, 0.4264], ["Si", 0.3333, 0.5, 0.4264], ["Si", 0.5, 0.8333, 0.4264], ["Si", 0.5, 0.3333, 0.4264], ["Si", 0.6667, 0.6667, 0.4264], ["Si", 0.8333, 0.0, 0.4264], ["Si", 0.6667, 0.1667, 0.4264], ["Si", 0.8333, 0.5, 0.4264], ["Si", 0.0, 0.8333, 0.4264], ["Si", 0.0, 0.3333, 0.4264], ["C", 1.0, 0.5, 0.413], ["C", 0.1667, 0.8333, 0.413], ["C", 0.0, 0.0, 0.413], ["C", 0.1667, 0.3333, 0.413], ["C", 0.3333, 0.6667, 0.413], ["C", 0.3333, 0.1667, 0.413], ["C", 0.5, 0.5, 0.413], ["C", 0.6667, 0.8333, 0.413], ["C", 0.5, 1.0, 0.413], ["C", 0.6667, 0.3333, 0.413], ["C", 0.8333, 0.6667, 0.413], ["C", 0.8333, 0.1667, 0.413], ["Si", 1.0, 0.5, 0.3723], ["Si", 0.1667, 0.8333, 0.3723], ["Si", 0.0, 0.0, 0.3723], ["Si", 0.1667, 0.3333, 0.3723], ["Si", 0.3333, 0.6667, 0.3723], ["Si", 0.3333, 0.1667, 0.3723], ["Si", 0.5, 0.5, 0.3723], ["Si", 0.6667, 0.8333, 0.3723], ["Si", 0.5, 1.0, 0.3723], ["Si", 0.6667, 0.3333, 0.3723], ["Si", 0.8333, 0.6667, 0.3723], ["Si", 0.8333, 0.1667, 0.3723], ["C", 0.1667, 0.6667, 0.3588], ["C", 0.3333, 0.0, 0.3588], ["C", 0.1667, 0.1667, 0.3588], ["C", 0.3333, 0.5, 0.3588], ["C", 0.5, 0.8333, 0.3588], ["C", 0.5, 0.3333, 0.3588], ["C", 0.6667, 0.6667, 0.3588], ["C", 0.8333, 0.0, 0.3588], ["C", 0.6667, 0.1667, 0.3588], ["C", 0.8333, 0.5, 0.3588], ["C", 0.0, 0.8333, 0.3588], ["C", 0.0, 0.3333, 0.3588], ["H", 0.1667, 0.6667, 0.3358], ["H", 0.3333, 0.0, 0.3358], ["H", 0.1667, 0.1667, 0.3358], ["H", 0.3333, 0.5, 0.3358], ["H", 0.5, 0.8333, 0.3358], ["H", 0.5, 0.3333, 0.3358], ["H", 0.6667, 0.6667, 0.3358], ["H", 0.8333, 0.0, 0.3358], ["H", 0.6667, 0.1667, 0.3358], ["H", 0.8333, 0.5, 0.3358], ["H", 0.0, 0.8333, 0.3358], ["H", 0.0, 0.3333, 0.3358], ["Si", 0.9981, 0.5008, 0.9996], ["Si", 0.164, 0.8336, 0.0011], ["Si", 0.9987, 0.0036, 0.9989], ["Si", 0.1754, 0.3359, 0.997], ["Si", 0.3304, 0.6595, 0.9991], ["Si", 0.3288, 0.1642, 0.0008], ["Si", 0.5012, 0.4989, 0.0023], ["Si", 0.6704, 0.8323, 0.9997], ["Si", 0.4967, 0.9985, 0.0012], ["Si", 0.6588, 0.3285, 0.001], ["Si", 0.8322, 0.6684, 0.0005], ["Si", 0.8277, 0.1655, 0.9976], ["C", 0.166, 0.6658, 0.0131], ["C", 0.3305, 0.9983, 0.0143], ["C", 0.1647, 0.1671, 0.0129], ["C", 0.333, 0.4985, 0.014], ["C", 0.4996, 0.8304, 0.0113], ["C", 0.4956, 0.3297, 0.0148], ["C", 0.6678, 0.6683, 0.0144], ["C", 0.8319, 0.0014, 0.0128], ["C", 0.6653, 0.1655, 0.0139], ["C", 0.8299, 0.4977, 0.0129], ["C", 0.9986, 0.836, 0.0136], ["C", 0.0013, 0.3334, 0.0101], ["Si", 0.1665, 0.6662, 0.054], ["Si", 0.3326, 0.9998, 0.0546], ["Si", 0.1663, 0.1671, 0.0538], ["Si", 0.3324, 0.4992, 0.0542], ["Si", 0.5001, 0.8325, 0.0536], ["Si", 0.499, 0.3323, 0.0548], ["Si", 0.6674, 0.6677, 0.0546], ["Si", 0.8332, 0.0003, 0.0537], ["Si", 0.667, 0.1666, 0.0542], ["Si", 0.8328, 0.4994, 0.054], ["Si", 0.9997, 0.8344, 0.0541], ["Si", 0.0005, 0.3333, 0.0529], ["C", 0.1667, 0.5, 0.0675], ["C", 0.3333, 0.8333, 0.0675], ["C", 0.1667, 1.0, 0.0675], ["C", 0.3333, 0.3333, 0.0675], ["C", 0.5, 0.6667, 0.0675], ["C", 0.5, 0.1667, 0.0675], ["C", 0.6667, 0.5, 0.0675], ["C", 0.8333, 0.8333, 0.0675], ["C", 0.6667, 1.0, 0.0675], ["C", 0.8333, 0.3333, 0.0675], ["C", 0.0, 0.6667, 0.0675], ["C", 0.0, 0.1667, 0.0675], ["Si", 0.1667, 0.5, 0.1082], ["Si", 0.3333, 0.8333, 0.1082], ["Si", 0.1667, 1.0, 0.1082], ["Si", 0.3333, 0.3333, 0.1082], ["Si", 0.5, 0.6667, 0.1082], ["Si", 0.5, 0.1667, 0.1082], ["Si", 0.6667, 0.5, 0.1082], ["Si", 0.8333, 0.8333, 0.1082], ["Si", 0.6667, 1.0, 0.1082], ["Si", 0.8333, 0.3333, 0.1082], ["Si", 0.0, 0.6667, 0.1082], ["Si", 0.0, 0.1667, 0.1082], ["C", 0.1667, 0.6667, 0.1217], ["C", 0.3333, 0.0, 0.1217], ["C", 0.1667, 0.1667, 0.1217], ["C", 0.3333, 0.5, 0.1217], ["C", 0.5, 0.8333, 0.1217], ["C", 0.5, 0.3333, 0.1217], ["C", 0.6667, 0.6667, 0.1217], ["C", 0.8333, 0.0, 0.1217], ["C", 0.6667, 0.1667, 0.1217], ["C", 0.8333, 0.5, 0.1217], ["C", 0.0, 0.8333, 0.1217], ["C", 0.0, 0.3333, 0.1217], ["Si", 0.1667, 0.6667, 0.1623], ["Si", 0.3333, 0.0, 0.1623], ["Si", 0.1667, 0.1667, 0.1623], ["Si", 0.3333, 0.5, 0.1623], ["Si", 0.5, 0.8333, 0.1623], ["Si", 0.5, 0.3333, 0.1623], ["Si", 0.6667, 0.6667, 0.1623], ["Si", 0.8333, 0.0, 0.1623], ["Si", 0.6667, 0.1667, 0.1623], ["Si", 0.8333, 0.5, 0.1623], ["Si", 0.0, 0.8333, 0.1623], ["Si", 0.0, 0.3333, 0.1623], ["C", 1.0, 0.5, 0.1757], ["C", 0.1667, 0.8333, 0.1757], ["C", 0.0, 0.0, 0.1757], ["C", 0.1667, 0.3333, 0.1757], ["C", 0.3333, 0.6667, 0.1757], ["C", 0.3333, 0.1667, 0.1757], ["C", 0.5, 0.5, 0.1757], ["C", 0.6667, 0.8333, 0.1757], ["C", 0.5, 1.0, 0.1757], ["C", 0.6667, 0.3333, 0.1757], ["C", 0.8333, 0.6667, 0.1757], ["C", 0.8333, 0.1667, 0.1757], ["Si", 1.0, 0.5, 0.2164], ["Si", 0.1667, 0.8333, 0.2164], ["Si", 0.0, 0.0, 0.2164], ["Si", 0.1667, 0.3333, 0.2164], ["Si", 0.3333, 0.6667, 0.2164], ["Si", 0.3333, 0.1667, 0.2164], ["Si", 0.5, 0.5, 0.2164], ["Si", 0.6667, 0.8333, 0.2164], ["Si", 0.5, 1.0, 0.2164], ["Si", 0.6667, 0.3333, 0.2164], ["Si", 0.8333, 0.6667, 0.2164], ["Si", 0.8333, 0.1667, 0.2164], ["C", 0.1667, 0.6667, 0.2299], ["C", 0.3333, 0.0, 0.2299], ["C", 0.1667, 0.1667, 0.2299], ["C", 0.3333, 0.5, 0.2299], ["C", 0.5, 0.8333, 0.2299], ["C", 0.5, 0.3333, 0.2299], ["C", 0.6667, 0.6667, 0.2299], ["C", 0.8333, 0.0, 0.2299], ["C", 0.6667, 0.1667, 0.2299], ["C", 0.8333, 0.5, 0.2299], ["C", 0.0, 0.8333, 0.2299], ["C", 0.0, 0.3333, 0.2299], ["H", 0.1667, 0.6667, 0.2529], ["H", 0.3333, 0.0, 0.2529], ["H", 0.1667, 0.1667, 0.2529], ["H", 0.3333, 0.5, 0.2529], ["H", 0.5, 0.8333, 0.2529], ["H", 0.5, 0.3333, 0.2529], ["H", 0.6667, 0.6667, 0.2529], ["H", 0.8333, 0.0, 0.2529], ["H", 0.6667, 0.1667, 0.2529], ["H", 0.8333, 0.5, 0.2529], ["H", 0.0, 0.8333, 0.2529], ["H", 0.0, 0.3333, 0.2529], ["Si", 0.8153, 0.5095, 0.7145], ["Si", 0.1265, 0.5923, 0.7115], ["Al", 0.5489, 0.4614, 0.755], ["N", 0.2205, 0.7751, 0.774], ["N", 0.3628, 0.464, 0.7535], ["O", 0.5067, 0.1468, 0.6933], ["O", 0.2763, 0.2139, 0.7152], ["O", 0.7804, 0.355, 0.7279], ["O", 0.6466, 0.8053, 0.7254], ["O", 0.4812, 0.0115, 0.9664], ["N", 0.835, 0.3726, 0.913], ["N", 0.5197, 0.5159, 0.6239], ["N", 0.6242, 0.207, 0.7797], ["Al", 0.5059, 0.5138, 0.8936], ["Si", 0.3819, 0.1922, 0.6902], ["Al", 0.283, 0.8072, 0.8116], ["Si", 0.7805, 0.683, 0.8579], ["N", 0.8501, 0.6979, 0.8239], ["O", 0.0712, 0.024, 0.6234], ["O", 0.9676, 0.9831, 0.8197], ["Si", 0.0117, 0.1254, 0.8386], ["N", 0.5171, 0.8895, 0.6779], ["Si", 0.0051, 0.8572, 0.8115], ["Si", 0.0116, 0.4937, 0.9232], ["Si", 0.8315, 0.0015, 0.9481], ["O", 0.1632, 0.1262, 0.9139], ["O", 0.6081, 0.3364, 0.8799], ["O", 0.8092, 0.9631, 0.7673], ["Si", 0.5926, 0.0105, 0.845], ["N", 0.2418, 0.0778, 0.6691], ["N", 0.9895, 0.5235, 0.627], ["O", 0.3854, 0.9468, 0.7273], ["N", 0.6199, 0.4615, 0.7915], ["N", 0.672, 0.3554, 0.6277], ["Al", 0.0529, 0.0282, 0.6914], ["Si", 0.7652, 0.2527, 0.8029], ["Si", 0.5139, 0.362, 0.6377], ["O", 0.1362, 0.4012, 0.6405], ["O", 0.8413, 0.8341, 0.8768], ["O", 0.4486, 0.5817, 0.9225], ["O", 0.5073, 0.8511, 0.7661], ["Si", 0.9719, 0.99, 0.7579], ["N", 0.2111, 0.3378, 0.9599], ["N", 0.0013, 0.0303, 0.9612], ["N", 0.4832, 0.358, 0.6736], ["O", 0.498, 0.9898, 0.6241], ["Si", 0.2522, 0.1838, 0.8836], ["O", 0.1279, 0.4345, 0.7151], ["N", 0.8245, 0.5215, 0.6776], ["O", 0.9214, 0.5868, 0.7808], ["O", 0.7258, 0.1245, 0.8256], ["Al", 0.56, 0.7528, 0.6932], ["Si", 0.3058, 0.5238, 0.7234], ["O", 0.1733, 0.8496, 0.6248], ["N", 0.2957, 0.6773, 0.7276], ["N", 0.6253, 0.8763, 0.8567], ["N", 0.0454, 0.1687, 0.6695], ["O", 0.662, 0.5321, 0.9152], ["O", 0.4076, 0.1874, 0.818], ["N", 0.3228, 0.1522, 0.9628], ["N", 0.6618, 0.5231, 0.7225], ["N", 0.3527, 0.2356, 0.6225], ["Si", 0.1265, 0.931, 0.6482], ["N", 0.8143, 0.7012, 0.6252], ["O", 0.1411, 0.8178, 0.9658], ["N", 0.1, 0.1798, 0.7646], ["O", 0.0123, 0.6513, 0.9193], ["O", 0.6071, 0.0952, 0.8756], ["Si", 0.7831, 0.9498, 0.8795], ["Si", 0.4788, 0.1532, 0.9537], ["Si", 0.8314, 0.4232, 0.6498], ["Si", 0.7495, 0.4571, 0.8974], ["O", 0.3612, 0.3486, 0.8892], ["O", 0.3191, 0.6325, 0.9645], ["Si", 0.7927, 0.5373, 0.8046], ["O", 0.1444, 0.6192, 0.6764], ["Si", 0.1751, 0.1656, 0.9479], ["N", 0.4168, 0.2571, 0.7609], ["N", 0.6672, 0.6784, 0.6725], ["N", 0.3428, 0.0927, 0.8732], ["N", 0.3981, 0.6659, 0.8183], ["O", 0.1574, 0.1642, 0.8556], ["N", 0.0087, 0.8613, 0.7734], ["N", 0.429, 0.9541, 0.8314], ["O", 0.8945, 0.0981, 0.8631], ["N", 0.3236, 0.691, 0.6285], ["O", 0.8695, 0.308, 0.666], ["Si", 0.6503, 0.6816, 0.6359], ["N", 0.4257, 0.5567, 0.6976], ["O", 0.6242, 0.298, 0.9661], ["Si", 0.1566, 0.5686, 0.6443], ["Si", 0.2725, 0.2603, 0.7499], ["N", 0.6707, 0.0687, 0.7293], ["Si", 0.512, 0.1657, 0.8862], ["Al", 0.7611, 0.1773, 0.9241], ["O", 0.9942, 0.528, 0.9635], ["Si", 0.9752, 0.2546, 0.6525], ["N", 0.002, 0.6334, 0.7272], ["Al", 0.8509, 0.6949, 0.6645], ["Si", 0.3263, 0.0358, 0.837], ["Si", 0.5243, 0.0124, 0.7048], ["Al", 0.6601, 0.6293, 0.9471], ["N", 0.5909, 0.6082, 0.8589], ["O", 0.9764, 0.9761, 0.7242], ["N", 0.1663, 0.8886, 0.8258], ["N", 0.7796, 0.0102, 0.9135], ["Si", 0.5286, 0.7079, 0.8423], ["N", 0.8381, 0.6722, 0.9633], ["O", 0.8805, 0.173, 0.6233], ["Si", 0.561, 0.5186, 0.6927], ["N", 0.8074, 0.1406, 0.961], ["Si", 0.0384, 0.2844, 0.7828], ["Si", 0.4871, 0.8511, 0.6418], ["Si", 0.6667, 0.9248, 0.7479], ["Al", 0.1981, 0.1969, 0.6464], ["Si", 0.9943, 0.6857, 0.9522], ["O", 0.8346, 0.5826, 0.8739], ["O", 0.7022, 0.8338, 0.9628], ["Si", 0.3552, 0.819, 0.7498], ["O", 0.1472, 0.4566, 0.7827], ["N", 0.6216, 0.8198, 0.6256], ["Si", 0.7346, 0.2235, 0.7502], ["N", 0.8711, 0.254, 0.7746], ["N", 0.151, 0.478, 0.9173], ["N", 0.0053, 0.8551, 0.6736], ["O", 0.0326, 0.2516, 0.8175], ["O", 0.522, 0.5076, 0.9683], ["Al", 0.3287, 0.5476, 0.7874], ["Si", 0.5106, 0.2683, 0.79], ["Si", 0.0423, 0.7208, 0.7617], ["O", 0.5291, 0.1478, 0.9209], ["O", 0.8024, 0.4017, 0.8203], ["Si", 0.2857, 0.5074, 0.9394]]}, "structure_after_r2scan": {"lattice_angstrom": [[9.228, 5.328, 0.0], [-9.228, 5.328, 0.0], [0.0, 0.0, 46.551]], "sites_fractional": [["Si", 0.9989, 0.5028, 0.5889], ["Si", 0.1689, 0.8353, 0.5888], ["Si", 0.0114, 0.9996, 0.5885], ["Si", 0.1618, 0.3321, 0.589], ["Si", 0.3335, 0.669, 0.5898], ["Si", 0.3401, 0.1782, 0.5879], ["Si", 0.5022, 0.4997, 0.5877], ["Si", 0.6612, 0.8325, 0.5886], ["Si", 0.5005, 0.0002, 0.589], ["Si", 0.6737, 0.3366, 0.5897], ["Si", 0.832, 0.6715, 0.5898], ["Si", 0.8367, 0.1623, 0.5884], ["C", 0.1677, 0.6678, 0.5759], ["C", 0.3349, 0.0036, 0.5763], ["C", 0.1682, 0.1705, 0.5745], ["C", 0.3316, 0.4999, 0.5768], ["C", 0.4977, 0.8343, 0.5746], ["C", 0.5086, 0.3369, 0.5738], ["C", 0.666, 0.6694, 0.5743], ["C", 0.8372, 0.9961, 0.5763], ["C", 0.6697, 0.1663, 0.5764], ["C", 0.8353, 0.5041, 0.5758], ["C", 0.0028, 0.8322, 0.5751], ["C", 0.9985, 0.3348, 0.5755], ["Si", 0.1667, 0.6668, 0.5348], ["Si", 0.3336, 0.0006, 0.5351], ["Si", 0.1667, 0.1676, 0.5344], ["Si", 0.3328, 0.5, 0.5351], ["Si", 0.4991, 0.8328, 0.5345], ["Si", 0.5024, 0.3342, 0.5342], ["Si", 0.6667, 0.6672, 0.5345], ["Si", 0.8341, 0.9985, 0.535], ["Si", 0.667, 0.1667, 0.5351], ["Si", 0.8333, 0.5007, 0.535], ["Si", 0.0001, 0.8328, 0.5347], ["Si", 0.9996, 0.3335, 0.5347], ["C", 0.1667, 0.5, 0.5212], ["C", 0.3333, 0.8333, 0.5212], ["C", 0.1667, 1.0, 0.5212], ["C", 0.3333, 0.3333, 0.5212], ["C", 0.5, 0.6667, 0.5212], ["C", 0.5, 0.1667, 0.5212], ["C", 0.6667, 0.5, 0.5212], ["C", 0.8333, 0.8333, 0.5212], ["C", 0.6667, 1.0, 0.5212], ["C", 0.8333, 0.3333, 0.5212], ["C", 0.0, 0.6667, 0.5212], ["C", 0.0, 0.1667, 0.5212], ["Si", 0.1667, 0.5, 0.4805], ["Si", 0.3333, 0.8333, 0.4805], ["Si", 0.1667, 1.0, 0.4805], ["Si", 0.3333, 0.3333, 0.4805], ["Si", 0.5, 0.6667, 0.4805], ["Si", 0.5, 0.1667, 0.4805], ["Si", 0.6667, 0.5, 0.4805], ["Si", 0.8333, 0.8333, 0.4805], ["Si", 0.6667, 1.0, 0.4805], ["Si", 0.8333, 0.3333, 0.4805], ["Si", 0.0, 0.6667, 0.4805], ["Si", 0.0, 0.1667, 0.4805], ["C", 0.1667, 0.6667, 0.467], ["C", 0.3333, 0.0, 0.467], ["C", 0.1667, 0.1667, 0.467], ["C", 0.3333, 0.5, 0.467], ["C", 0.5, 0.8333, 0.467], ["C", 0.5, 0.3333, 0.467], ["C", 0.6667, 0.6667, 0.467], ["C", 0.8333, 0.0, 0.467], ["C", 0.6667, 0.1667, 0.467], ["C", 0.8333, 0.5, 0.467], ["C", 0.0, 0.8333, 0.467], ["C", 0.0, 0.3333, 0.467], ["Si", 0.1667, 0.6667, 0.4264], ["Si", 0.3333, 0.0, 0.4264], ["Si", 0.1667, 0.1667, 0.4264], ["Si", 0.3333, 0.5, 0.4264], ["Si", 0.5, 0.8333, 0.4264], ["Si", 0.5, 0.3333, 0.4264], ["Si", 0.6667, 0.6667, 0.4264], ["Si", 0.8333, 0.0, 0.4264], ["Si", 0.6667, 0.1667, 0.4264], ["Si", 0.8333, 0.5, 0.4264], ["Si", 0.0, 0.8333, 0.4264], ["Si", 0.0, 0.3333, 0.4264], ["C", 1.0, 0.5, 0.413], ["C", 0.1667, 0.8333, 0.413], ["C", 0.0, 0.0, 0.413], ["C", 0.1667, 0.3333, 0.413], ["C", 0.3333, 0.6667, 0.413], ["C", 0.3333, 0.1667, 0.413], ["C", 0.5, 0.5, 0.413], ["C", 0.6667, 0.8333, 0.413], ["C", 0.5, 1.0, 0.413], ["C", 0.6667, 0.3333, 0.413], ["C", 0.8333, 0.6667, 0.413], ["C", 0.8333, 0.1667, 0.413], ["Si", 1.0, 0.5, 0.3723], ["Si", 0.1667, 0.8333, 0.3723], ["Si", 0.0, 0.0, 0.3723], ["Si", 0.1667, 0.3333, 0.3723], ["Si", 0.3333, 0.6667, 0.3723], ["Si", 0.3333, 0.1667, 0.3723], ["Si", 0.5, 0.5, 0.3723], ["Si", 0.6667, 0.8333, 0.3723], ["Si", 0.5, 1.0, 0.3723], ["Si", 0.6667, 0.3333, 0.3723], ["Si", 0.8333, 0.6667, 0.3723], ["Si", 0.8333, 0.1667, 0.3723], ["C", 0.1667, 0.6667, 0.3588], ["C", 0.3333, 0.0, 0.3588], ["C", 0.1667, 0.1667, 0.3588], ["C", 0.3333, 0.5, 0.3588], ["C", 0.5, 0.8333, 0.3588], ["C", 0.5, 0.3333, 0.3588], ["C", 0.6667, 0.6667, 0.3588], ["C", 0.8333, 0.0, 0.3588], ["C", 0.6667, 0.1667, 0.3588], ["C", 0.8333, 0.5, 0.3588], ["C", 0.0, 0.8333, 0.3588], ["C", 0.0, 0.3333, 0.3588], ["H", 0.1667, 0.6667, 0.3358], ["H", 0.3333, 0.0, 0.3358], ["H", 0.1667, 0.1667, 0.3358], ["H", 0.3333, 0.5, 0.3358], ["H", 0.5, 0.8333, 0.3358], ["H", 0.5, 0.3333, 0.3358], ["H", 0.6667, 0.6667, 0.3358], ["H", 0.8333, 0.0, 0.3358], ["H", 0.6667, 0.1667, 0.3358], ["H", 0.8333, 0.5, 0.3358], ["H", 0.0, 0.8333, 0.3358], ["H", 0.0, 0.3333, 0.3358], ["Si", 0.9977, 0.4974, 0.9996], ["Si", 0.163, 0.8299, 0.0009], ["Si", 0.9983, 0.0004, 0.9991], ["Si", 0.1747, 0.3325, 0.9968], ["Si", 0.3302, 0.6564, 0.999], ["Si", 0.3292, 0.1617, 0.0007], ["Si", 0.5009, 0.4964, 0.0023], ["Si", 0.6695, 0.8294, 0.9999], ["Si", 0.4958, 0.9951, 0.0013], ["Si", 0.6577, 0.3251, 0.0009], ["Si", 0.8315, 0.6655, 0.0002], ["Si", 0.8263, 0.1614, 0.9974], ["C", 0.1658, 0.6631, 0.0131], ["C", 0.3295, 0.9952, 0.0143], ["C", 0.1648, 0.1645, 0.013], ["C", 0.3328, 0.4958, 0.014], ["C", 0.4988, 0.8276, 0.0114], ["C", 0.4954, 0.3277, 0.0149], ["C", 0.6675, 0.6659, 0.0145], ["C", 0.8314, 0.9985, 0.013], ["C", 0.6647, 0.1627, 0.0139], ["C", 0.8292, 0.4949, 0.0127], ["C", 0.9981, 0.8331, 0.0136], ["C", 0.0004, 0.3302, 0.01], ["Si", 0.1667, 0.6658, 0.0538], ["Si", 0.3322, 0.9992, 0.0544], ["Si", 0.1665, 0.1666, 0.0538], ["Si", 0.3323, 0.4986, 0.054], ["Si", 0.5, 0.832, 0.0535], ["Si", 0.4988, 0.3319, 0.0546], ["Si", 0.6674, 0.6673, 0.0545], ["Si", 0.833, 0.9997, 0.0537], ["Si", 0.6669, 0.1661, 0.0541], ["Si", 0.8323, 0.4988, 0.0538], ["Si", 0.9995, 0.8338, 0.054], ["Si", 0.0003, 0.3327, 0.0527], ["C", 0.1667, 0.5, 0.0675], ["C", 0.3333, 0.8333, 0.0675], ["C", 0.1667, 1.0, 0.0675], ["C", 0.3333, 0.3333, 0.0675], ["C", 0.5, 0.6667, 0.0675], ["C", 0.5, 0.1667, 0.0675], ["C", 0.6667, 0.5, 0.0675], ["C", 0.8333, 0.8333, 0.0675], ["C", 0.6667, 1.0, 0.0675], ["C", 0.8333, 0.3333, 0.0675], ["C", 0.0, 0.6667, 0.0675], ["C", 0.0, 0.1667, 0.0675], ["Si", 0.1667, 0.5, 0.1082], ["Si", 0.3333, 0.8333, 0.1082], ["Si", 0.1667, 1.0, 0.1082], ["Si", 0.3333, 0.3333, 0.1082], ["Si", 0.5, 0.6667, 0.1082], ["Si", 0.5, 0.1667, 0.1082], ["Si", 0.6667, 0.5, 0.1082], ["Si", 0.8333, 0.8333, 0.1082], ["Si", 0.6667, 1.0, 0.1082], ["Si", 0.8333, 0.3333, 0.1082], ["Si", 0.0, 0.6667, 0.1082], ["Si", 0.0, 0.1667, 0.1082], ["C", 0.1667, 0.6667, 0.1217], ["C", 0.3333, 0.0, 0.1217], ["C", 0.1667, 0.1667, 0.1217], ["C", 0.3333, 0.5, 0.1217], ["C", 0.5, 0.8333, 0.1217], ["C", 0.5, 0.3333, 0.1217], ["C", 0.6667, 0.6667, 0.1217], ["C", 0.8333, 0.0, 0.1217], ["C", 0.6667, 0.1667, 0.1217], ["C", 0.8333, 0.5, 0.1217], ["C", 0.0, 0.8333, 0.1217], ["C", 0.0, 0.3333, 0.1217], ["Si", 0.1667, 0.6667, 0.1623], ["Si", 0.3333, 0.0, 0.1623], ["Si", 0.1667, 0.1667, 0.1623], ["Si", 0.3333, 0.5, 0.1623], ["Si", 0.5, 0.8333, 0.1623], ["Si", 0.5, 0.3333, 0.1623], ["Si", 0.6667, 0.6667, 0.1623], ["Si", 0.8333, 0.0, 0.1623], ["Si", 0.6667, 0.1667, 0.1623], ["Si", 0.8333, 0.5, 0.1623], ["Si", 0.0, 0.8333, 0.1623], ["Si", 0.0, 0.3333, 0.1623], ["C", 1.0, 0.5, 0.1757], ["C", 0.1667, 0.8333, 0.1757], ["C", 0.0, 0.0, 0.1757], ["C", 0.1667, 0.3333, 0.1757], ["C", 0.3333, 0.6667, 0.1757], ["C", 0.3333, 0.1667, 0.1757], ["C", 0.5, 0.5, 0.1757], ["C", 0.6667, 0.8333, 0.1757], ["C", 0.5, 1.0, 0.1757], ["C", 0.6667, 0.3333, 0.1757], ["C", 0.8333, 0.6667, 0.1757], ["C", 0.8333, 0.1667, 0.1757], ["Si", 1.0, 0.5, 0.2164], ["Si", 0.1667, 0.8333, 0.2164], ["Si", 0.0, 0.0, 0.2164], ["Si", 0.1667, 0.3333, 0.2164], ["Si", 0.3333, 0.6667, 0.2164], ["Si", 0.3333, 0.1667, 0.2164], ["Si", 0.5, 0.5, 0.2164], ["Si", 0.6667, 0.8333, 0.2164], ["Si", 0.5, 1.0, 0.2164], ["Si", 0.6667, 0.3333, 0.2164], ["Si", 0.8333, 0.6667, 0.2164], ["Si", 0.8333, 0.1667, 0.2164], ["C", 0.1667, 0.6667, 0.2299], ["C", 0.3333, 0.0, 0.2299], ["C", 0.1667, 0.1667, 0.2299], ["C", 0.3333, 0.5, 0.2299], ["C", 0.5, 0.8333, 0.2299], ["C", 0.5, 0.3333, 0.2299], ["C", 0.6667, 0.6667, 0.2299], ["C", 0.8333, 0.0, 0.2299], ["C", 0.6667, 0.1667, 0.2299], ["C", 0.8333, 0.5, 0.2299], ["C", 0.0, 0.8333, 0.2299], ["C", 0.0, 0.3333, 0.2299], ["H", 0.1667, 0.6667, 0.2529], ["H", 0.3333, 0.0, 0.2529], ["H", 0.1667, 0.1667, 0.2529], ["H", 0.3333, 0.5, 0.2529], ["H", 0.5, 0.8333, 0.2529], ["H", 0.5, 0.3333, 0.2529], ["H", 0.6667, 0.6667, 0.2529], ["H", 0.8333, 0.0, 0.2529], ["H", 0.6667, 0.1667, 0.2529], ["H", 0.8333, 0.5, 0.2529], ["H", 0.0, 0.8333, 0.2529], ["H", 0.0, 0.3333, 0.2529], ["Si", 0.8182, 0.4943, 0.7151], ["Si", 0.1308, 0.5796, 0.7128], ["Al", 0.5497, 0.4434, 0.7553], ["N", 0.2229, 0.7559, 0.7751], ["N", 0.3638, 0.4472, 0.7538], ["O", 0.4985, 0.1254, 0.6932], ["O", 0.2767, 0.2011, 0.7149], ["O", 0.7828, 0.3383, 0.7277], ["O", 0.648, 0.7899, 0.7254], ["O", 0.4795, 0.0054, 0.9666], ["N", 0.8351, 0.3629, 0.9134], ["N", 0.522, 0.5049, 0.6243], ["N", 0.6255, 0.1901, 0.7796], ["Al", 0.5037, 0.5003, 0.8937], ["Si", 0.3798, 0.1792, 0.6895], ["Al", 0.2862, 0.7857, 0.813], ["Si", 0.7777, 0.6677, 0.858], ["N", 0.8482, 0.6804, 0.8242], ["O", 0.0705, 0.0115, 0.6228], ["O", 0.9681, 0.9646, 0.8205], ["Si", 0.0116, 0.1078, 0.839], ["N", 0.5183, 0.8754, 0.6782], ["Si", 0.0055, 0.8387, 0.8121], ["Si", 0.0115, 0.4864, 0.923], ["Si", 0.8304, 0.9951, 0.9483], ["O", 0.1595, 0.1128, 0.914], ["O", 0.6066, 0.3239, 0.88], ["O", 0.812, 0.9457, 0.7671], ["Si", 0.5941, 0.9966, 0.8453], ["N", 0.2391, 0.0713, 0.668], ["N", 0.9996, 0.5112, 0.627], ["O", 0.386, 0.9299, 0.7283], ["N", 0.6197, 0.4424, 0.7917], ["N", 0.6779, 0.3474, 0.6277], ["Al", 0.0583, 0.019, 0.6916], ["Si", 0.7659, 0.2351, 0.8028], ["Si", 0.5154, 0.3497, 0.6377], ["O", 0.1358, 0.3148, 0.6254], ["O", 0.8366, 0.8161, 0.8778], ["O", 0.4506, 0.5741, 0.9225], ["O", 0.5119, 0.8356, 0.7665], ["Si", 0.9754, 0.9727, 0.7581], ["N", 0.2116, 0.3322, 0.9598], ["N", 0.0013, 0.0277, 0.9616], ["N", 0.4891, 0.3451, 0.6738], ["O", 0.501, 0.9818, 0.6242], ["Si", 0.252, 0.169, 0.8839], ["O", 0.131, 0.4223, 0.7146], ["N", 0.8302, 0.5094, 0.6778], ["O", 0.923, 0.57, 0.7816], ["O", 0.7265, 0.1057, 0.8252], ["Al", 0.5595, 0.7368, 0.6935], ["Si", 0.3086, 0.5084, 0.7237], ["O", 0.1669, 0.8308, 0.6253], ["N", 0.3, 0.6625, 0.7284], ["N", 0.6242, 0.8612, 0.8573], ["N", 0.0389, 0.1524, 0.6694], ["O", 0.66, 0.52, 0.9153], ["O", 0.4082, 0.1688, 0.8182], ["N", 0.3227, 0.1469, 0.9625], ["N", 0.6649, 0.5078, 0.7228], ["N", 0.3567, 0.2229, 0.6227], ["Si", 0.1232, 0.9226, 0.6478], ["N", 0.8164, 0.6901, 0.6256], ["O", 0.1388, 0.8119, 0.9657], ["N", 0.1022, 0.1624, 0.7651], ["O", 0.0133, 0.6443, 0.9192], ["O", 0.6111, 0.0858, 0.8755], ["Si", 0.7811, 0.9342, 0.88], ["Si", 0.4785, 0.1465, 0.9534], ["Si", 0.8347, 0.4109, 0.65], ["Si", 0.7476, 0.4444, 0.8976], ["O", 0.3607, 0.3332, 0.8908], ["O", 0.3202, 0.6277, 0.9645], ["Si", 0.7923, 0.5192, 0.805], ["O", 0.151, 0.6177, 0.6774], ["Si", 0.1745, 0.1592, 0.9477], ["N", 0.4171, 0.2384, 0.7608], ["N", 0.6687, 0.6647, 0.6727], ["N", 0.3423, 0.0778, 0.8736], ["N", 0.3934, 0.6519, 0.8188], ["O", 0.1595, 0.1519, 0.8557], ["N", 0.0106, 0.8441, 0.774], ["N", 0.4288, 0.9367, 0.8327], ["O", 0.8949, 0.0806, 0.8636], ["N", 0.3264, 0.6873, 0.6283], ["O", 0.8867, 0.3036, 0.6647], ["Si", 0.6526, 0.6701, 0.6361], ["N", 0.4284, 0.5409, 0.698], ["O", 0.6216, 0.2917, 0.9662], ["Si", 0.1616, 0.6079, 0.6439], ["Si", 0.2741, 0.2443, 0.75], ["N", 0.6717, 0.0527, 0.7292], ["Si", 0.5127, 0.1528, 0.8859], ["Al", 0.7552, 0.1651, 0.9238], ["O", 0.9936, 0.523, 0.9635], ["Si", 0.9598, 0.2181, 0.6498], ["N", 0.0046, 0.6174, 0.7281], ["Al", 0.8522, 0.6831, 0.6651], ["Si", 0.3252, 0.0169, 0.8374], ["Si", 0.5226, 0.9964, 0.7055], ["Al", 0.6576, 0.6209, 0.9464], ["N", 0.5873, 0.592, 0.8589], ["O", 0.9833, 0.961, 0.7244], ["N", 0.1665, 0.8686, 0.8263], ["N", 0.777, 0.9987, 0.9137], ["Si", 0.5252, 0.693, 0.8428], ["N", 0.8372, 0.6679, 0.9628], ["O", 0.8474, 0.1465, 0.6231], ["Si", 0.5644, 0.504, 0.693], ["N", 0.8033, 0.1322, 0.9609], ["Si", 0.0388, 0.2656, 0.783], ["Si", 0.4957, 0.8465, 0.6418], ["Si", 0.6693, 0.9092, 0.748], ["Al", 0.1921, 0.1907, 0.6438], ["Si", 0.9928, 0.6795, 0.9518], ["O", 0.8335, 0.569, 0.8742], ["O", 0.7015, 0.8286, 0.9633], ["Si", 0.3581, 0.8036, 0.751], ["O", 0.1471, 0.4377, 0.7829], ["N", 0.6222, 0.8077, 0.6256], ["Si", 0.7363, 0.207, 0.7503], ["N", 0.8718, 0.2355, 0.7746], ["N", 0.1539, 0.4758, 0.9172], ["N", 0.0071, 0.8434, 0.6737], ["O", 0.0308, 0.2328, 0.8177], ["O", 0.5229, 0.5034, 0.9685], ["Al", 0.3279, 0.5307, 0.7877], ["Si", 0.5101, 0.2491, 0.7901], ["Si", 0.0456, 0.7042, 0.7629], ["O", 0.5343, 0.1385, 0.921], ["O", 0.8019, 0.3829, 0.8206], ["Si", 0.2867, 0.5024, 0.9393]]}, "definitions": "The barrier for holes is the channel's valence edge less the insulator's, and that for electrons is the insulator's conduction edge less the channel's. By our own rule, the glass's valence edge passes over one filled level for every 20 anions, which in oxides usually puts it 0.2 to 0.7 eV under the highest, and with nitrogen can put it further. Its conduction edge passes over up to as many empty levels that are spread over fewer than ten atoms.", "run_times": ["r²SCAN and HSE06 on the channel's crystal (8 atoms): 8 s on 16 vCPUs (Intel Xeon).", "melt, quench and vibrations of the glass with PET-MAD, 6 runs (126 atoms): 1,090 to 1,171 s each on 4 vCPUs (Intel Xeon).", "r²SCAN relaxation of the glass in the DFT code, 5 runs (126 atoms): 115 to 308 s each on 16 vCPUs (AMD EPYC, Intel Xeon).", "levels of the glass in the DFT code, once with HSE06 and twice with dielectric-dependent PBE0, 5 runs (126 atoms): 149 to 231 s each on 16 vCPUs (AMD EPYC).", "r²SCAN relaxation of the glass in the DFT code, with no result: 765 s on 16 vCPUs (Intel Xeon).", "melt and quench of the insulator on the channel with PET-MAD, 10 runs (301 atoms): 784 to 2,051 s each on 16 vCPUs (AMD EPYC, Intel Xeon).", "r²SCAN relaxation of the stack in the DFT code, 10 runs (397 atoms): 157 to 640 s each on 16 vCPUs (AMD EPYC, Intel Xeon)."]}